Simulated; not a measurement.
{"step": "CH2CHCH* → CHCHCH* + H*", "face": "η₂-CuAl(001)", "about": "Part of a network of reactions for the thermal atomic layer deposition of CuAl on itself. The slab was cut from the crystal at rev-vdW-DF2's lattice (a = 12.064, b = 4.085, c = 6.914 Å), and is 11.3 Å thick, with its lowest 70% of atoms held and Al and Cu outermost. That cell is monoclinic, with β = 124.9°. In rev-vdW-DF2 it had the lowest surface energy of 43 endings of 6 low-index faces that aren't polar, each in its smallest cell, at chemical potentials midway between those of the film's equilibria with its two neighbouring solids. In rev-vdW-DF2's tests of this slab with Cl, CO and an adatom, a finer k-mesh than the energies' moved an energy of adsorption by up to 0.02 eV (1.6%), a wider cell (where the site was the same) by 0.01 eV (1.1%), and more held layers by 0.05 eV (3.6%), where the percentages are of those energies' mean size. The film is taken to be this form of the crystal, though it may grow in another, or be amorphous.", "method": "Plane-wave PAW DFT in our DFT code. rev-vdW-DF2 made the structures and vibrations, from starts that learned potentials proposed, and r²SCAN+rVV10, optB88-vdW and RPBE are single points on those structures. optB88-vdW is close kin to rev-vdW-DF2, so their agreement shows little, and RPBE has no dispersion, so it binds large fragments too weakly. A star marks what is adsorbed. Each fragment is alone in its cell on a clean face, where a film that grows is crowded and rough. Energies are electronic, with no zero-point energy unless they say so. The slab is Al60Cu55, with its lowest 80 atoms held, in a cell of 1.23 nm² by 27.5 Å, with a dipole correction. Its k-mesh is 2×2 shifted for structures and 3×3 shifted for energies, which are extrapolated from a Gaussian smearing of 0.2 eV. Each energy had a search for lower electronic states. rev-vdW-DF2's also tested for a magnet, and the other methods have spin only where it found one. Wavenumbers are with the slab held still, so by the reduced mass the stretch of a bond to one of its atoms is too low, by up to about half where that atom is much the lighter. Reactants and products are each at their lowest found, and apart, from runs that aren't among those timed here. Atoms count as bonded within 1.22 times the sum of their covalent radii plus 0.1 Å, and hollows of different stacking aren't told apart.", "search": "The learned potential PET-MAD began 18 scans and 40 guesses with the bonds half made, and refined the lowest, which it also tried at 24 other places. Another learned potential climbed from 32 copies of the lowest tops. DFT tried 2 of the lowest paths, and a lower one may exist. Moves between sites and conformers are taken to be faster than the step. One calculator jumped between all these structures, which is the likely cause of any warning on its trajectory's energy.", "known_errors": ["Against 15 barriers of small molecules on Ru, Rh, Ir and NiAl, derived from measurements (three are those of functionals that match molecular beams, one of them RPBE), the mean absolute error was 0.41 eV (46% of the mean size) in rev-vdW-DF2, 0.50 (55%) in r²SCAN+rVV10, 0.35 (39%) in optB88-vdW and 0.16 (18%) in RPBE. On average rev-vdW-DF2 put the 7 from the gas 0.56 eV (77%) too low, the 5 splittings on the surface 0.29 eV (31%) too low and the 3 recombinations 0.28 eV (22%) too high. In rev-vdW-DF2, 29 differences between them of over 0.2 eV (0.87 on average) were 58% off, and 86% had the right sign. So rev-vdW-DF2 missed our pass mark (0.2 eV and 25%, with differences under 50% off and 85% right in sign). RPBE met it. Trends between faces are barely tested. No measured case had a halogen, a precursor or a large ligand, or was on Mo or a silicide.", "A random 162 steps were searched again on PET-MAD alone, about three times as hard and from another seed. In rev-vdW-DF2 its top was over 0.1 eV lower (about 14% of a typical barrier) in 24, and that much higher in 11. Only 10 of the lower ones were converged saddles that lead to the products, and those were at most 0.5 eV lower.", "As a test of the program alone, VASP made r²SCAN+rVV10 single points on the same structures for 1099 steps of smaller fragments without spin. Its barriers differed from our DFT code's by a mean 0.004 eV (0.6% of their mean size), and by at most 0.03."], "outcome": "The top is a saddle that was converged on DFT's forces, with a negative curvature along its mode. DFT relaxations from its two sides gave the structures before and after it. Those could stop at 0.05 eV/Å, so either may be a shelf and no true minimum.", "top_above_the_reactants_eV": {"rev-vdW-DF2": 1.12, "r²SCAN+rVV10": 1.2, "optB88-vdW": 1.13, "RPBE": 1.19, "range": "0.08 eV, 7% of their mean size (0.08 eV without RPBE)"}, "reaction_energy_eV": {"rev-vdW-DF2": 0.33, "r²SCAN+rVV10": 0.34, "optB88-vdW": 0.29, "RPBE": 0.42, "range": "0.13 eV, 38% of their mean size (0.05 eV without RPBE)", "signs": "agree"}, "rates": {"about": "By transition-state theory, at kT/h over the highest in free energy of the top and the two sides, with no tunnelling, diffusion or count of equivalent paths. Where two fragments meet, a constant is per site, and is to be multiplied by both coverages. The adsorbate's atoms vibrate harmonically on a rigid slab, with imaginary modes and those under 50 cm⁻¹ raised to that, which understates the entropy of what is loosely bound.", "°C": [200, 300, 400], "forward": {"rev-vdW-DF2_zero_point_change_to_the_top_eV": -0.18, "rev-vdW-DF2_prefactor_over_the_top_at_300_°C_per_s": "3.3e+12", "log10_rate_constant_per_s": {"rev-vdW-DF2": [2.4, 4.2, 5.5], "r²SCAN+rVV10": [1.6, 3.5, 4.9], "optB88-vdW": [2.3, 4.2, 5.4], "RPBE": [1.7, 3.6, 5.0], "range": [0.8, 0.7, 0.6], "range_without_RPBE": [0.8, 0.7, 0.6]}}, "backward": {"rev-vdW-DF2_zero_point_change_to_the_top_eV": -0.05, "rev-vdW-DF2_prefactor_over_the_top_at_300_°C_per_s": "4.5e+12", "log10_rate_constant_per_s": {"rev-vdW-DF2": [4.7, 6.1, 7.1], "r²SCAN+rVV10": [3.9, 5.5, 6.5], "optB88-vdW": [4.2, 5.7, 6.7], "RPBE": [5.0, 6.3, 7.3], "range": [1.1, 0.8, 0.8], "range_without_RPBE": [0.8, 0.6, 0.6]}}}, "in_rev-vdW-DF2": {"apart": {"CH2CHCH*": "C to 2 Al; C to 1 Al", "CHCHCH*": "C to 2 Al; C to 1 Al and 1 Cu", "H*": "H to 1 Al"}, "along_the_path": {"before": {"eV_against_the_top_on_the_structures_mesh": -1.13, "parting_C5–H6_Å": 1.1, "bonded": "C to 2 Al; C to 1 Al"}, "top": {"eV_against_the_top_on_the_structures_mesh": 0.0, "parting_C5–H6_Å": 1.73, "bonded": "C to 2 Al; C to 1 Al; H to 1 Al and 1 Cu"}, "after": {"eV_against_the_top_on_the_structures_mesh": -0.23, "parting_C5–H6_Å": 2.97, "bonded": "C to 2 Al; C to 1 Al; H to 1 Al and 1 Cu"}}, "at_the_top": {"bonds_to_the_slab_Å": {"C1–Al(s)": [2.04, 2.13], "C5–Al(s)": [1.98], "H6–Cu(s)": [1.64], "H6–Al(s)": [2.0]}, "own_bonds_Å": {"C1–H2": 1.1, "C1–C3": 1.44, "C3–H4": 1.1, "C3–C5": 1.39, "C5–H7": 1.1}, "bader_charge_e": -1.99, "bader_charges_e": {"C1": -1.13, "H2": -0.0, "C3": -0.02, "H4": 0.01, "C5": -0.69, "H6": -0.16, "H7": 0.01}, "work_function_eV": {"clean": 4.09, "with_it": 4.22}, "d_band_centre_of_the_bonded_atoms_when_clean_eV": -3.45, "largest_move_of_a_slab_atom_Å": 0.61, "wavenumbers_cm-1": "501i 171 210 324 387 440 478 565 639 738 796 912 983 1028 1090 1212 1290 1429 2929 2964 2997", "structure_Å": "C1 0.00 0.00 1.69; H2 0.95 0.03 2.25; C3 -1.15 0.01 2.56; H4 -0.96 -0.07 3.64; C5 -2.47 0.01 2.14; H6 -2.43 -1.49 1.30; H7 -3.23 -0.08 2.94; Al(s) 0.03 1.37 0.19; Al(s) 0.16 -1.65 0.36; Al(s) -3.17 0.06 0.28; Cu(s) -2.24 -2.32 -0.11"}}, "run_times": ["a search for a fragment's poses with the learned potential PET-MAD (122 atoms): 734 s on 16 vCPUs (Intel Xeon).", "a search for a step's saddles with the learned potential PET-MAD (122 atoms): 1,377 s on 16 vCPUs (AMD EPYC).", "rev-vdW-DF2 search for a saddle and its ends in our DFT code, with the learned potential PET-MAD choosing the steps (122 atoms): 1,469 s on 16 vCPUs (Intel Xeon).", "rev-vdW-DF2 relaxation of a slab in our DFT code (115 atoms): 109 s on 16 vCPUs (Intel Xeon).", "rev-vdW-DF2 single point on a slab in our DFT code, with a search for lower electronic states, 3 runs (115 to 122 atoms): 61 to 936 s each on 16 vCPUs (Intel Xeon).", "r²SCAN+rVV10 single point on a slab in our DFT code, with a search for lower electronic states, 2 runs (115 to 122 atoms): 171 to 393 s each on 16 vCPUs (AMD EPYC).", "optB88-vdW single point on a slab in our DFT code, with a search for lower electronic states, 2 runs (115 to 122 atoms): 168 to 266 s each on 16 vCPUs (Intel Xeon).", "RPBE single point on a slab in our DFT code, with a search for lower electronic states, 2 runs (115 to 122 atoms): 43 to 52 s each on 16 vCPUs (AMD EPYC).", "searches for saddles and their ends with a learned potential, and not DFT (122 atoms): 28 s on one shared H100.", "rev-vdW-DF2 force constants of an adsorbate by finite differences in our DFT code, 2 runs (122 atoms): 396 to 595 s each on 16 vCPUs (AMD EPYC)."]}